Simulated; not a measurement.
{"formula": "Sc2CuAgSn2", "space_group": "P3m1", "property": "optical response and colour of a metal", "method": {"name": "r²SCAN", "program": "dft", "known_error": "In our tests on 21 metals, its reflectance near 633 nm missed the measured one by 4 percentage points in the median, but by 19 to 28 in copper, TiN and AuAl₂, and in an earlier test by 38 in VN."}, "notes": ["The spectrum is that of independent particles, without local fields or spin–orbit coupling. The free electrons' damping isn't calculated, but taken as 0.1 eV. The transitions between bands are smeared by 0.1 eV, and their lifetimes, which would smooth peaks and dips, are left out.", "A reflectance is a flat surface's at normal incidence, and the colour is that of its mirror reflection in daylight. They and ε are means over polarisations. The film is free-standing and has that mean ε, and the sunlight is AM1.5G. The sphere is far smaller than the wavelength, and a value for a range is a mean over photon energy.", "The lowest plasmon is taken as the first energy at which ε₁ rises through zero with an ε₂ under 2, or under 5 if that zero is sharp. The strongest peak of energy loss can lie far higher. Over 8 eV ε₁ often grazes zero, so the plasmon can be many eV wide, and another zero could have counted. Its energy hasn't been tested against measurement."], "values": {"unscreened_plasma_energy_of_free_electrons_eV": 1.88, "least_unscreened_plasma_energy_over_polarisations_eV": 1.33, "polarisation_of_plasmon_and_onset": "across c", "lowest_plasmon_eV": 13.24, "interband_onset_eV": null, "reflectance_percent": {"450 nm": 48, "550 nm": 52, "633 nm": 57, "650 nm": 57}, "permittivity_at_633_nm": {"ε1": 5.2, "ε2": 29}, "interband_ε2": {"0.5 eV": 3.0, "0.75 eV": 15, "1 eV": 20, "1.25 eV": 16, "1.5 eV": 21, "2 eV": 28, "3 eV": 14, "5 eV": 8.8}, "colour_CIELAB": {"L*": 78, "a*": 3, "b*": 5, "C*": 6}, "sunlight_absorbed_by_an_opaque_piece_percent": 49, "daylight_through_a_10_nm_film_percent": 22, "width_of_hyperbolic_range_eV": 0.0, "absorption_of_a_small_sphere_in_water_um2_per_um3": {"400 to 700 nm": 13, "700 to 1350 nm": 3.0}, "mean_interband_ε2_from_800_to_2500_nm": 16}, "structure": {"cell": {"a": 4.484, "c": 7.001}, "sites": [["Sc", "1a", 0, 0, 0], ["Sc", "1a", 0, 0, 0.4909], ["Cu", "1b", "1/3", "2/3", 0.1656], ["Ag", "1c", "2/3", "1/3", 0.666], ["Sn", "1b", "1/3", "2/3", 0.7808], ["Sn", "1c", "2/3", "1/3", 0.2597]], "relaxed_in": "r²SCAN", "starting_structure": "a calculated one from the Open Quantum Materials Database"}, "ground_state": {"method": "r²SCAN", "program": "dft", "energy_above_hull_meV_per_atom": 23, "magnetic_order": "none"}, "notes_on_the_results": {"notes": ["The free electrons' plasma energy is 1.88 eV (2.1 across c and 1.3 along c). The plasmon is given for light polarised across c, where the crystal conducts best. That polarisation's ε₁ first rises through zero at 0.37 eV, but with an ε₂ of 11 that is too damped to count as a plasmon. The lowest zero that is sharp, or has little loss, is the plasmon at 13.24 eV.", "Up to 8 eV, the mean ε₂ of the transitions between bands has local peaks of 22 at 0.9 eV and 31 at 1.8 eV. For light polarised across c, the ε₂ of the transitions between bands is already over 1 at 0.3 eV, the lowest energy that is looked at, so no onset is given. A clear window, in which it stays under 1 just above the plasmon, is looked for only where the plasmon lies under 5 eV.", "At 633 nm, depending on the polarisation, it reflects 55% across c and 60% along c, a contrast of 5 points.", "The absorption of a small sphere of it in water has no strong, clear peak between 0.5 and 5 eV, but rises to 59 μm² per μm³ by 5 eV. The sphere's plasmon needs ε₁ near −3.5 and a small ε₂.", "From 2.06 eV to 2.87 eV, ε₁ is negative for one polarisation and positive for another, and that is the widest of several such stretches. But to count as hyperbolic it has to be larger in size than ε₂ in both, and no such range is 0.05 eV wide. Within that stretch it comes nearest at 2.24 eV, where ε is 3.8 + 18i across c and −4.2 + 22i along c."]}, "run_times": {"this_property": ["r²SCAN single point with independent-particle optics (6 atoms, 600 k-points, 91 bands, k·p interpolation between the k-points): 67 s on 4 vCPUs (AMD EPYC)."]}}